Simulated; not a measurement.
{"formula": "K4MgCl6", "space_group": "R-3c", "property": "refractive index and optical absorption", "method": {"name": "r²SCAN+rVV10 by independent particles, moved to HSE06's gap, without excitons, local fields, phonons or spin–orbit coupling", "program": "dft", "known_error": "In our tests on 54 crystals with direct gaps over 1.2 eV, it missed the refractive index measured below the gap by 3% on average, while Abbe numbers were about a quarter too high, and absorption near the edge was often only half the measured."}, "notes": ["The onsets rest on HSE06's gap, which is too narrow in such halides, and leave out excitons, which lower a real edge and so take back part of that error. In our tests on five, that gap lay from 1.5 eV under the measured edge of absorption to 0.3 above it.", "The remaining notes are on the crystal's structure and ground state.", "The gap of a halide in r²SCAN+rVV10 is typically 25 to 35% too narrow, by our tests."], "structure": {"cell": {"a": 11.839, "c": 14.731}, "sites": [["K", "6a", 0, 0, 0.25], ["K", "18e", 0.3735, 0, 0.25], ["Mg", "6b", 0, 0, 0], ["Cl", "36f", 0.0293, 0.187, 0.4009]], "relaxed_in": "r²SCAN+rVV10", "starting_structure": "a calculated one from the Alexandria database"}, "values": {"refractive_index_at_long_wavelengths": 1.6, "electronic_permittivity": 2.56, "refractive_index_at_589_nm": 1.62, "refractive_index_at_589_nm_by_polarisation": {"across c": 1.61, "along c": 1.62}, "birefringence_at_long_wavelengths": 0.006, "birefringence_at_589_nm": 0.006, "abbe_number": 52, "onset_of_direct_absorption_at_1_per_μm_eV": 6.54, "onset_above_band_gap_eV": 0.05, "onset_of_direct_absorption_at_10_per_μm_eV": 7.29, "direct_absorption_at_589_nm_per_μm": 0, "efficiency_of_an_ideal_solar_cell_0.5_μm_thick_by_direct_absorption_percent": 0.0}, "ground_state": {"method": "r²SCAN+rVV10", "program": "dft", "energy_above_hull_meV_per_atom": 0, "magnetic_order": "none"}, "notes_on_the_results": {"notes": ["Every transition is moved up by 0.76 eV, which makes the least direct gap 6.52 eV, as in HSE06. The band gap in HSE06 is 6.49 eV, and without phonons nothing is absorbed between the two.", "The transition across r²SCAN+rVV10's least direct gap, at Γ, is allowed: its Kane energy 2|p|²/m is 4.53 eV, as a mean over polarisations (6.8 across c and 0.00 along c). That is summed over the 4 transitions within about 0.03 eV of the lowest. Another strong transition lies only 0.11 eV higher, and isn't counted.", "Some polarisation reaches 1 per μm at 6.53 eV, and at 6.65 eV all of them do, a spread of 0.12 eV. By axis, it is first reached at 6.53 eV across c and 6.65 eV along c.", "Up to 14 eV, the mean ε₂, smoothed by 0.1 eV, has a peak of 4.3 at 10.5 eV."]}, "run_times": {"this_property": ["HSE06 single point with band energies (22 atoms, 3×3×3 k-mesh, bands at 4 k-points): 42 s on 16 vCPUs (AMD EPYC).", "r²SCAN+rVV10 single point with independent-particle optics (22 atoms, 32 k-points, 203 bands, k·p interpolation between the k-points): 2.6 min on 4 vCPUs (Intel Xeon).", "r²SCAN+rVV10 single point with independent-particle optics (22 atoms, 32 k-points, 1 k-point for the optics, 67 empty bands): 46 s on 4 vCPUs (Intel Xeon).", "Together these used 25 vCPU-minutes."]}}